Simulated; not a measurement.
{"formula": "Y3Ag4AsS8", "space_group": "R-3m", "property": "Bader charges", "method": {"name": "r²SCAN, with Bader's analysis of the density", "program": "our DFT code", "known_error": "In our tests on over 100 crystals, our DFT code's and VASP's mean charges of an element differed by 0.01 e in the median, and by about 0.3 e at most, in perchlorates, where our DFT code's match a calculation with all the electrons."}, "notes": ["Sites are numbered by element in the order of the structure's list, and are given only where an element's atoms differ by 0.05 e or more.", "A Bader charge is not an oxidation state: in a salt it's usually smaller, and in an alloy it also counts how the atoms share the space.", "Our own script averages the atoms' charges, and gives any maximum of the density on a bond between two like atoms of a non-metal or metalloid to those atoms.", "The remaining notes are on the crystal's structure and ground state.", "r²SCAN puts Cu's and Ag's filled d levels too high, so such a compound's gap is typically 0.6 to 1.1 eV too narrow, and can close."], "structure": {"cell": {"a": 7.889, "c": 18.601}, "sites": [["Ag", "3a", 0, 0, 0], ["Ag", "9e", 0.5, 0, 0], ["Y", "9d", 0.5, 0, 0.5], ["As", "3b", 0, 0, 0.5], ["S", "6c", 0, 0, 0.2464], ["S", "18h", 0.1607, 0.8393, 0.5789]], "relaxed_in": "r²SCAN", "starting_structure": "a calculated one from the Alexandria database"}, "values": {"mean_charges_e": {"Ag": 0.5, "Y": 2.02, "As": 0.91, "S": -1.12}, "charges_of_unlike_sites_e": {"S1": -1.27, "S2": -1.07}, "mean_basin_volumes_Å3": {"Ag": 18.9, "Y": 14.2, "As": 16.3, "S": 25.0}}, "ground_state": {"method": "r²SCAN", "program": "our DFT code", "energy_above_hull_meV_per_atom": 72, "magnetic_order": "none"}, "run_times": {"this_property": ["Our DFT code, r²SCAN single point with Bader charges (16 atoms, 5×5×5 k-mesh): 20 s on 4 vCPUs (AMD EPYC)."]}}